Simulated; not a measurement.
{"formula": "Hf3O3N2", "space_group": "Cm", "property": "point defect", "of": {"defect": "O vacancy", "site": ["O", "2a", 0.8147, 0, 0.3211]}, "method": {"name": "HSE06 supercell at one k-point, with the atoms held where r²SCAN left them after a search in PBEsol, and corrected for its size", "program": "VASP 6.6.1, with our DFT code for the band gap and the permittivities, and pydefect 0.10.1 for the correction", "known_error": "Seven anion vacancies' levels were 0.5 eV from measured ones on average."}, "notes": ["The remaining notes are on the crystal's structure and ground state.", "The gap in r²SCAN is typically 20 to 30% too narrow, by our tests."], "caution": "Some of these results are doubtful; see the notes after them.", "values": {"host_band_gap_eV": 4.43, "stable_charges": [2, 1, 0], "further_charges_may_be_stable": true, "transition_levels": [{"charges": "+2/+1", "above_valence_band_eV": 2.23, "below_conduction_band_eV": 2.2}, {"charges": "+1/0", "above_valence_band_eV": 2.94, "below_conduction_band_eV": 1.49}]}, "structure": {"cell": {"a": 10.465, "b": 4.037, "c": 10.541, "beta": 90.37}, "sites": [["Hf", "2a", 0, 0, 0], ["Hf", "2a", 0.0023, 0, 0.378], ["Hf", "2a", 0.0527, 0, 0.6809], ["Hf", "2a", 0.6686, 0, 0.1891], ["Hf", "2a", 0.7135, 0, 0.5004], ["Hf", "2a", 0.7164, 0, 0.8716], ["O", "2a", 0.1076, 0, 0.1846], ["O", "2a", 0.1689, 0, 0.866], ["O", "2a", 0.8147, 0, 0.3211], ["O", "2a", 0.8191, 0, 0.0563], ["O", "2a", 0.9043, 0, 0.5531], ["O", "2a", 0.9083, 0, 0.8248], ["N", "2a", 0.1591, 0, 0.5114], ["N", "2a", 0.5565, 0, 0.3553], ["N", "2a", 0.5621, 0, 0.0102], ["N", "2a", 0.6225, 0, 0.6931]], "relaxed_in": "r²SCAN", "starting_structure": "a calculated one from the Alexandria database"}, "ground_state": {"method": "r²SCAN", "program": "our DFT code", "energy_above_hull_meV_per_atom": 20, "magnetic_order": "none"}, "notes_on_the_results": {"notes": ["Charges from +2 to 0 were calculated, in a supercell of 80 atoms whose images lie 10.5 Å apart. There, at one mean-value k-point, away from Γ, VASP relaxed eight defect structures with PBEsol, and then, with r²SCAN, the best at each charge that the defect held. A relaxation stops, often at its first step in the second functional, once it is predicted to gain under 4 meV more in the first or 8 meV in the second, and that gain is counted. One that runs out of steps may have up to 50 meV left. The size correction (after Kumagai and Oba) uses a static permittivity of 12 to 22 by axis. Of three sites it is on the one that is lowest at a charge of +2, by 0.62 and 1.13 eV in PBEsol. Its other charges were started only there, and on another site its levels may differ. Of the six sites that O has, only three were calculated.", "VASP then ran HSE06 on three of the defect's structures and on the perfect cell, with the atoms held. Those are the states that were stable in r²SCAN or might become so, and the hybrid hasn't tested any other charge. The valence-band top is the perfect cell's highest level, moved by r²SCAN's step from its k-point to the true top, and the gap of 4.4 eV is HSE06's by our DFT code. These values leave out spin–orbit coupling, which narrows the ground state's gap by 0.03 eV.", "As the Fermi level rises through the gap, the defect's charge goes from +2 to +1, then 0. (+2/+1) lies 2.23 eV above the valence-band top and 2.20 eV below the conduction-band bottom. (+1/0) lies 2.94 eV above the valence-band top and 1.49 eV below the conduction-band bottom. No negative state was found to be stable in the gap.", "Counting from the valence-band top, the study from r²SCAN's energies, in the same gap, has (+2/+1) at 2.11 eV; (+1/0) at 2.86 eV.", "At a charge of +2, its 3 nearest Hf (at first 2.05 to 2.17 Å away) move about 0.25 Å outwards. At a charge of +1, with one unpaired electron and 71% of the atoms' spin on three Hf, its 3 nearest Hf (at first 2.05 to 2.17 Å away) move about 0.1 Å outwards. At a charge of 0, its 3 nearest Hf (at first 2.05 to 2.17 Å away) move by under 0.05 Å on average.", "No run was made at a negative charge, since the search stops where PBEsol shows no level of the defect's own for more electrons, so such a state isn't ruled out.", "The study in r²SCAN has these doubts, which the hybrid hasn't tested. With the Fermi level at the conduction-band bottom, N on O's site and a distant vacancy of N together cost 1.6 eV less, so there this vacancy may turn into such a pair.", "HSE06 often makes so wide a gap too narrow, by a few tenths of an eV or, in the widest, by over 2 eV, so levels may lie further from one edge or both than is given, and one just inside the true gap may be missed.", "The remaining notes are on the crystal's structure and ground state.", "The crystal lies 20 meV per atom above another structure of this formula, one from our own calculations in space group Cmc2_1."]}, "run_times": {"this_property": ["Our DFT code, r²SCAN single point (16 atoms, 48 k-points): 20 s on 4 vCPUs (AMD EPYC).", "Our DFT code, HSE06 single point with band energies (16 atoms, 24 k-points, bands at 3 k-points): 87 s on 16 vCPUs (AMD EPYC).", "Our DFT code, r²SCAN single point with band energies (16 atoms, 98 k-points, bands at 4 k-points): 25 s on 4 vCPUs (AMD EPYC).", "Our DFT code, r²SCAN DFPT Γ-point phonons, permittivity and Born charges with their ground state (16 atoms, 48 k-points, further k-points of its own for the field's response): 89 s on 16 vCPUs (AMD EPYC).", "pydefect, finite-size charge corrections, 10 runs: 2 to 3 s each on 4 vCPUs, summing to 21 s.", "Its runs, timed or not, include those on the perfect crystal, and the semilocal search for the defect's structures."]}}